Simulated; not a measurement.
{"formula": "CdZrBr6", "space_group": "P-31c", "property": "relaxed structure and formation energy", "method": {"name": "r²SCAN+rVV10", "program": "dft", "known_error": "On layered crystals in our tests, it missed measured formation enthalpies by 0.08 eV per atom and volumes by 1.9% on average. Its competing phases and elements may have used any of our builds. Put on one zero, their energies agreed within 0.13 meV per atom in nine of ten, but about one magnetic run in fifty ended in another state."}, "notes": ["The hull is built from a list of measured and predicted phases of these elements, in the same method. Most of those were relaxed by a learned potential and then loosely by DFT, which in a few left the potential's cell as it was.", "In our tests the cohesive energies of 22 transition metals missed by 0.4 eV per atom on average, and a compound carries its elements' errors in proportion.", "Through its 6 Br, Cd shares edges with 3 Zr. Through its 6 Br, Zr shares edges with 3 Cd.", "Our list of phases has no other structure of this formula, so none was compared.", "The gap of a halide in r²SCAN+rVV10 is typically 25 to 35% too narrow, by our tests."], "values": {"formation_energy_eV_per_atom": -1.376, "energy_above_hull_meV_per_atom": 6, "cohesive_energy_eV_per_atom": 3.4, "band_gap_eV": 2.9, "gap_is_direct": false, "least_direct_gap_eV": 2.91, "density_g_per_cm3": 4.58, "volume_Å3_per_atom": 30.96, "magnetic_order": "none", "dimensions_of_bonding": 2, "is_polar": false, "nearest_neighbours_Å": {"Zr–Br": 2.64, "Cd–Br": 2.77}, "neighbours": {"Cd": "6 Br at 2.77 Å [CdBr₆ octahedron, angles 85 to 92°]", "Zr": "6 Br at 2.64 Å [ZrBr₆ octahedron]", "Br": "1 Zr at 2.64 Å and 1 Cd at 2.77 Å (Zr–Br–Cd 93°)"}, "shortest_distances_of_other_pairs_Å": {"Cd–Zr": 3.91}, "lowest_mixture_of_other_formulas": [{"formula": "ZrBr4", "space_group": "P2/c", "share_of_atoms": 0.625, "formation_energy_eV_per_atom": -1.582, "structure_is_by_analogy": true}, {"formula": "CdBr2", "space_group": "P6_3mc", "share_of_atoms": 0.375, "formation_energy_eV_per_atom": -1.048, "structure_is_from": "the Materials Project"}], "energy_above_that_mixture_meV_per_atom": 6}, "structure": {"cell": {"a": 6.772, "c": 12.474}, "sites": [["Cd", "2a", 0, 0, 0.25], ["Zr", "2c", "1/3", "2/3", 0.25], ["Br", "12i", 0.0204, 0.3485, 0.1258]], "relaxed_in": "r²SCAN+rVV10", "before_relaxation": {"source": "a calculated one, made by putting other elements into a structure from the Materials Project or the Crystallography Open Database and relaxing it with the learned potential PET-OMat", "space_group": "P-31c", "cell": {"a": 6.996, "c": 14.666}, "sites": [["Cd", "2a", 0, 0, 0.25], ["Zr", "2c", "1/3", "2/3", 0.25], ["Br", "12i", 0.0362, 0.3509, 0.1432]]}}, "notes_on_the_results": {"notes": ["DFT reaches this structure both by itself and after a learned potential has taken the relaxation's first steps. No distortion of lower symmetry was looked for, except any that an order of spins or orbitals brings, so the crystal may be unstable against one.", "The strongest bonds, judged by their lengths, form layers, and the shortest contact between those is Br–Br at 3.83 Å.", "The formation energy is relative to hcp Cd, ω-Zr (lower in r²SCAN+rVV10 than its usual form) and solid Br₂.", "No moments survive from a start with parallel spins.", "The band gap is indirect, from a point near k = (0.67, −0.33, 0.17) to Γ. The least direct gap lies at Γ. Here k is in the reciprocal axes of the conventional cell."]}, "run_times": {"relaxation_and_ground_state": ["r²SCAN+rVV10 single point, 2 runs (16 atoms, 32 k-points, spin-polarised): 29 to 31 s each on 4 vCPUs (Intel Xeon).", "r²SCAN+rVV10 relaxation, 3 runs (16 atoms): from 6 s (18 k-points, 2 steps) to 20 s (32 k-points, 6 steps) on 4 vCPUs (Intel Xeon 6975P-C), summing to 41 s.", "r²SCAN+rVV10 relaxation (16 atoms, 75 k-points, 2 steps): 9 s on 16 vCPUs (AMD EPYC).", "r²SCAN+rVV10 single point with band energies (16 atoms, 32 k-points, bands at 25 k-points): 16 s on 4 vCPUs (Intel Xeon Platinum 8488C).", "r²SCAN+rVV10 single point with band energies (16 atoms, 32 k-points, bands at 40 k-points): 12 s on 16 vCPUs (Intel Xeon).", "Together these used 13 vCPU-minutes."]}}